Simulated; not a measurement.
{"formula": "PrRh2P2", "space_group": "P4/nmm", "property": "surface energy and work function", "of": {"face": "(0 0 1)", "terminations": ["half a plane of P, with Pr at 1.15 Å beneath it as cut", "half a plane of P, with 2 Rh at 1.32 Å beneath it as cut"]}, "method": {"name": "r²SCAN on a slab", "program": "our DFT code", "known_error": "In our r²SCAN tests, work functions were 0.2 eV too low on average and up to 0.7 (37 faces of 16 crystals), and five elements' mean surface energies within 21% of measurement; compounds' are untested."}, "notes": ["The surface stress is rough: in our test on one face of a metal, it went from 0.8 to 1.9 N/m with the mesh and the thickness.", "The cut leaves half of one plane on each side, and a face that ends in a whole plane can have very different values.", "The slab's two sides differ, so its energy and stress are their means, and any pair of numbers is in the order of the terminations.", "The slab is bare and stoichiometric. A learned potential (PET-OMat) chose its cut and starting positions, from which r²SCAN relaxed it, with its middle held. A reconstruction may have been missed, and no other thickness was tried.", "The remaining notes are on the crystal's structure and ground state.", "Pr is calculated as trivalent, with its 4f electrons held in the core, so their moment and levels are left out. Its PAW file is pslibrary's, regenerated with an added f projector that was set by agreement with VASP."], "caution": "The crystal's structure or ground state is in some doubt; see the notes after the results.", "structure": {"origin_choice": 2, "cell": {"a": 4.173, "c": 9.573}, "sites": [["Pr", "2c", 0.25, 0.25, 0.258], ["Rh", "2a", 0.75, 0.25, 0], ["Rh", "2c", 0.25, 0.25, 0.6102], ["P", "2b", 0.75, 0.25, 0.5], ["P", "2c", 0.25, 0.25, 0.8626]], "relaxed_in": "r²SCAN", "starting_structure": "a calculated one from the Materials Project", "slab": {"atoms": 40, "thickness_A": 19.1, "surface_cell": {"a": 5.9, "b": 5.9, "gamma": 90.0}}}, "values": {"mean_surface_energy_J_per_m2": 1.45, "work_function_eV": [4.12, 4.8], "mean_tensile_surface_stress_averaged_over_directions_N_per_m": -0.1, "outer_atoms_move_out_from_slab_middle_A": [{"P": -0.1}, {"P": -0.44}]}, "ground_state": {"method": "r²SCAN", "program": "our DFT code", "energy_above_hull_meV_per_atom": 8, "magnetic_order_without_4f_moments": "none"}, "notes_on_the_results": {"notes": ["The cut breaks 23.0 Pr–Rh (3.23 Å), 14.4 Rh–P (2.42 to 2.47 Å) and 11.5 Pr–P (3.17 Å) bonds per nm², for the two new faces together.", "Another cut of this face gives 1.65 J/m², as the mean of its two sides.", "The remaining notes are on the crystal's structure and ground state.", "Learned potentials relaxed some other structures of this formula and put them higher, and DFT didn't calculate them, so one may still be lower."]}, "run_times": {"this_property": ["The learned potential PET-OMat, first guess at the structure, which DFT may not use (10 atoms): 7 s on 4 vCPUs (AMD EPYC).", "The learned potential PET-OMat, screening and relaxations of candidate slabs, 3 runs (at most 112 atoms): from 36 s (1 face) to 4.0 min (13 faces) on 16 vCPUs (AMD EPYC), summing to 5.4 min.", "Our DFT code, r²SCAN relaxation in a fixed cell, 5 runs (cell with vacuum): from 19 s (20 atoms, 81 k-points, 5 steps) to 56 s (30 atoms, 36 k-points, 5 steps) on 16 vCPUs (AMD EPYC), summing to 3.5 min.", "Our DFT code, r²SCAN single point, 9 runs: from 8 s (10 atoms, 1,183 k-points) to 53 s (30 atoms, 78 k-points, cell with vacuum) on 16 vCPUs (AMD EPYC), summing to 4.5 min.", "Together these used 3.6 vCPU-hours.", "These runs were for 5 cuts of its faces together."]}}